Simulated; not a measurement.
{"material": "amorphous SiO₂", "defect": "interstitial Ag", "method": "These results are calculated by density functional theory, in the hybrid HSE06 unless a key names another functional. The film is modelled by 6 periodic cells, with no surface, which were chosen from 12 for a low energy, a wide gap and few dangling bonds. First the learned potential PET-MAD-S 1.6 quenched them from the melt at about 80 K/ps, with springs to keep hot anions from pairing. r²SCAN then aged each by keeping whichever of over 100 local disturbances lowered it, and r²SCAN+rVV10 relaxed it to zero stress. Plain r²SCAN then relaxed its atoms once more. Each site is a random hollow of a cell. The film only relaxes about the defect, and isn't melted or annealed with it, so an impurity that was there during growth may be bonded otherwise. The search can move the defect by a bond or more, and to another place at each charge. Our plane-wave PAW DFT code relaxed each charge at fixed volume and spin, first in r²SCAN (500 eV) from distorted starts and from the neighbouring charges' structures, and then in HSE06 (450 eV) from the best of those, at the k-point (¼, ¼, ¼), with Γ too for the band edges. Spin–orbit coupling and zero-point motion are left out. Charged cells have Kumagai and Oba's correction, and vertical levels that of Gake et al., both in our own code, with the film's dielectric constants from perturbation theory in r²SCAN, at Γ in one to three of its cells.", "known_error": "In our tests, mostly on vacancies, H and main-group guests in oxides and nitrides, a site's thermodynamic level in HSE06 moved by 0.05 eV in VASP at the same structures (root mean square), by 0.2 in a cell four times as large, and by 0.2 with 60% more starts, which moved a mean of six sites by 0.1. Most hardly moved, and a few by 1 eV or more. Those starts moved HSE06's vertical levels by 0.4 eV, and formation energies in both HSE06 and r²SCAN by 0.2, apart from two sites in Si₃N₄. Where we compared them, HSE06's gaps of such cells lay from about 1.5 eV under measured ones (SiO₂ and AlN) to about 1 over (Nb₂O₅), so whether a level near an edge is in a real film's gap isn't settled.", "check_against_measurements": "In HSE06, eleven vertical levels in amorphous oxides were 0.9 eV from measured absorption, photoemission and detrapping energies (root mean square), which misses our bar of 0.6, though an absorption also has the attraction that these leave out. The error in a change was 1.2 eV, against 2.1 for predicting none. HSE06's thermodynamic levels in two silicate glasses failed against redox potentials in melts: under 80% of pairs were in order, and changes were worse than predicting none. A melt compensates each charge and these cells don't, and the errors follow the defect's charge, by about 1 eV for each unit.", "warnings": ["Some of these results are doubtful; see the notes after them."], "definitions": "A level is the Fermi level at which two relaxed charges are equal in energy, whatever barrier lies between them. A vertical level keeps the atoms of its first charge, and has no attraction between electron and hole. Each method's edges are its own highest filled and lowest empty levels of the same cell with nothing added. They can be tail states, and they and the film's own traps can lie on the miscoordinated atoms that a fast quench leaves. U is the level at which a charge gains an electron less that at which it loses one. It is given only at sites where every carrier is on or beside the defect, and the spin on the Ag changes in both steps with no bond between anions made or broken, so its mean needn't be the difference of the mean levels. A carrier counts as spread if under about half of it lies in a sphere of 15 atoms' volume. So small a cell can't hold a shallow, hydrogen-like state. A state with no unpaired electron is spin-restricted. Each method has its own state of each charge, which is the lowest that it found, except that one with a spread carrier has to be 0.7 eV lower to count, and one with a carrier trapped elsewhere 0.5 eV. Charges that weren't tried can be lower, as the film itself can trap further carriers. A bond is any contact within 0.45 Å of the covalent radii's sum that no third atom bridges at over 80°. Formation energies have the Fermi level at the method's own valence edge, and exchange atoms with fcc Ag. They leave out what the glass itself gained, where undoing the defect shows a gain. If the Ag held all the change, its formal valence would be the charge. An atom's spin or share is that in its Voronoi cell.", "charges_tried": ["+2", "+1", "0", "−1"], "charges_left_out_as_too_large_for_the_cell": ["+3"], "site": "6 of 6", "place_angstrom": [6.91, 7.27, 9.34], "the_host_cells_atoms_by_number_of_bonds_in_r2scan": {"O": {"2": 72}, "Si": {"4": 36}}, "structure_before_relaxing_made_from_the_r2scan_host": {"lattice_angstrom": [[11.895, -0.315, -0.535], [-0.315, 11.763, -0.245], [-0.535, -0.245, 11.568]], "positions_angstrom": {"O1": [7.01, 2.31, 7.44], "O2": [3.79, 7.68, 5.48], "O3": [6.27, 6.72, 5.61], "O4": [5.13, 6.77, 0.76], "O5": [3.93, 9.84, 2.13], "O6": [6.2, 2.15, 0.77], "O7": [4.77, 0.91, 2.58], "O8": [8.99, 0.63, 6.83], "O9": [10.83, 5.07, 5.82], "O10": [11.4, 1.51, 8.77], "O11": [4.18, 3.23, 3.4], "O12": [0.66, 2.2, 5.0], "O13": [10.05, 10.08, 6.47], "O14": [0.04, 6.63, 8.41], "O15": [2.13, 10.5, 0.28], "O16": [8.41, 5.44, 6.81], "O17": [2.08, 1.24, 6.97], "O18": [3.14, 10.77, 6.29], "O19": [2.69, 3.73, 0.5], "O20": [10.22, 3.77, 8.01], "O21": [8.09, 3.7, -0.16], "O22": [11.34, 9.87, 0.41], "O23": [8.19, 1.07, -0.55], "O24": [7.39, 6.51, 1.95], "O25": [7.14, 1.1, 5.07], "O26": [2.71, 5.65, 10.67], "O27": [1.07, 5.8, 0.58], "O28": [11.13, 7.71, 5.82], "O29": [10.66, 0.18, 4.89], "O30": [2.34, 1.82, 2.39], "O31": [4.39, 5.68, 4.0], "O32": [10.57, 6.44, 10.13], "O33": [2.72, 7.92, 7.86], "O34": [10.15, 0.17, 10.63], "O35": [3.76, 1.35, 0.21], "O36": [8.92, 3.07, 5.81], "O37": [5.31, 3.92, 5.64], "O38": [3.78, 5.61, 7.1], "O39": [8.96, 4.37, 2.26], "O40": [5.44, 11.28, 0.52], "O41": [9.53, -0.34, 1.28], "O42": [0.64, 4.11, 9.96], "O43": [2.88, 8.02, 0.55], "O44": [6.59, 4.36, 3.34], "O45": [10.07, 8.13, 8.19], "O46": [5.7, 10.63, 5.77], "O47": [10.46, 4.79, 0.2], "O48": [4.04, 7.93, 10.1], "O49": [5.84, 2.22, 9.77], "O50": [2.49, 10.02, 9.41], "O51": [0.55, 3.34, 7.46], "O52": [8.44, 6.0, 4.28], "O53": [2.68, 3.6, 5.96], "O54": [6.37, 9.0, 1.28], "O55": [4.45, 3.1, 7.88], "O56": [3.46, 1.0, 4.77], "O57": [0.42, 8.62, 10.13], "O58": [10.0, 2.28, 0.91], "O59": [5.52, 7.82, 3.32], "O60": [1.1, 1.72, 0.12], "O61": [11.25, 7.17, 1.14], "O62": [8.12, 10.59, 4.76], "O63": [6.15, 10.86, 3.13], "O64": [8.51, 7.96, 6.07], "O65": [1.36, 9.08, 2.39], "O66": [5.13, 0.51, 7.88], "O67": [4.7, 9.65, 8.07], "O68": [0.16, 11.23, 9.79], "O69": [-0.16, 0.5, 3.05], "O70": [0.94, 11.39, 4.85], "O71": [10.65, 9.41, 2.6], "O72": [1.41, 6.48, 6.14], "Si73": [6.69, 2.12, 11.11], "Si74": [2.58, 0.16, 5.86], "Si75": [11.22, 7.31, 8.96], "Si76": [-0.22, 8.99, 2.05], "Si77": [2.59, 9.38, 1.37], "Si78": [11.45, 6.03, 0.0], "Si79": [4.05, 4.07, 6.67], "Si80": [5.48, 10.26, 1.8], "Si81": [9.93, 8.48, 6.62], "Si82": [5.12, 0.99, 1.01], "Si83": [1.14, 10.05, 10.3], "Si84": [6.65, 11.24, 4.6], "Si85": [9.39, 3.79, 0.82], "Si86": [8.01, 1.81, 6.27], "Si87": [10.57, 10.74, 1.59], "Si88": [7.88, 6.53, 5.71], "Si89": [9.61, 0.86, 0.18], "Si90": [4.62, 10.83, 6.95], "Si91": [1.51, 4.69, 11.2], "Si92": [9.32, 11.23, 5.64], "Si93": [5.01, 7.03, 4.63], "Si94": [6.11, 7.49, 1.82], "Si95": [2.91, 6.91, 6.63], "Si96": [7.85, 5.31, 2.94], "Si97": [2.47, 2.16, 0.8], "Si98": [-0.25, 3.35, 8.85], "Si99": [0.13, 0.71, 4.62], "Si100": [1.46, 2.62, 6.36], "Si101": [9.59, 4.33, 6.61], "Si102": [5.17, 4.27, 4.07], "Si103": [5.61, 2.02, 8.21], "Si104": [-0.3, 0.79, 10.53], "Si105": [3.52, 8.88, 8.88], "Si106": [3.64, 1.73, 3.36], "Si107": [3.45, 6.96, 11.27], "Si108": [-0.07, 6.61, 6.78], "Ag109": [6.91, 7.27, 9.34]}}, "gap_in_hse06_ev": 7.48, "gap_in_r2scan_ev": 6.37, "levels": [{"charges": "+2/+1", "above_valence_edge_in_hse06_ev": -0.64, "below_conduction_edge_in_hse06_ev": 8.12, "above_valence_edge_in_r2scan_ev": -0.97, "notes_on_hse06": ["Here it lies below the valence edge, so charge +2 is at best metastable.", "Here a carrier lies mainly on the film's atoms beyond the defect's first neighbours at charge +2, in a trap that the film has anyway or that the defect made."]}, {"charges": "+1/0", "above_valence_edge_in_hse06_ev": 4.8, "below_conduction_edge_in_hse06_ev": 2.68, "above_valence_edge_in_r2scan_ev": 4.03}, {"charges": "0/−1", "above_valence_edge_in_hse06_ev": 6.52, "below_conduction_edge_in_hse06_ev": 0.97, "above_valence_edge_in_r2scan_ev": 5.43}], "vertical_levels": [{"from_charge": "+1", "to_charge": "0", "above_valence_edge_in_hse06_ev": 6.18, "below_conduction_edge_in_hse06_ev": 1.31}, {"from_charge": "0", "to_charge": "+1", "above_valence_edge_in_hse06_ev": 3.32, "below_conduction_edge_in_hse06_ev": 4.16}, {"from_charge": "0", "to_charge": "−1", "above_valence_edge_in_hse06_ev": 7.32, "below_conduction_edge_in_hse06_ev": 0.16}, {"from_charge": "−1", "to_charge": "0", "above_valence_edge_in_hse06_ev": 4.35, "below_conduction_edge_in_hse06_ev": 3.14}], "u_by_charge_in_hse06_ev": {"0": 1.71}, "states_in_hse06": [{"charge": "+2", "unpaired_electrons": 1, "carriers": "some trapped elsewhere in the film", "formation_energy_in_r2scan_ev": -0.42, "correction_included_in_hse06_ev": 2.04, "bonds_of_the_added_Ag": "O at 2.43, O at 2.55 Å", "atoms_with_most_spin": [{"atom": "O22", "spin": 0.43, "from_the_added_atom_angstrom": 6.1, "bonds": "Si at 1.72, Si at 1.74 Å"}, {"atom": "O15", "spin": 0.42, "from_the_added_atom_angstrom": 7.3, "bonds": "Si at 1.70, Si at 1.71 Å"}], "unpaired_electrons_tried_in_either_method": [1], "starts": {"HSE06": 2, "r²SCAN": 20}, "largest_force_ev_per_angstrom": 0.021, "relaxed_positions_of_atoms_that_moved_over_0.15_angstrom": {"O5": [3.9, 9.96, 2.03], "O6": [6.34, 2.23, 0.74], "O7": [4.91, 1.1, 2.62], "O11": [3.98, 3.32, 3.42], "O15": [1.81, 10.45, 0.36], "O21": [8.25, 3.7, -0.33], "O22": [11.58, 9.87, 0.44], "O32": [10.46, 6.29, 10.1], "O40": [5.57, 11.38, 0.6], "O41": [9.63, -0.43, 1.17], "O44": [6.44, 4.37, 3.25], "O45": [9.93, 8.0, 8.19], "O50": [2.46, 9.9, 9.63], "O52": [8.37, 5.83, 4.32], "O57": [0.25, 8.55, 10.16], "O60": [1.24, 1.63, 0.0], "O65": [1.43, 8.96, 2.48], "Si82": [5.25, 1.09, 1.06], "Si83": [0.99, 9.96, 10.27], "Ag109": [8.31, 4.85, 9.34]}}, {"charge": "+1", "unpaired_electrons": 0, "carriers": "on or beside the defect", "lowest_of_the_charges_tried_at_fermi_levels": "below 4.80 eV", "formation_energy_in_r2scan_ev": -1.38, "correction_included_in_hse06_ev": 0.66, "bonds_of_the_added_Ag": "O at 2.38, O at 2.45, O at 2.51 Å", "other_minima": [{"uncorrected_energy_over_this_in_hse06_ev": 0.07, "unpaired_electrons": 0}], "unpaired_electrons_tried_in_either_method": [0, 2], "starts": {"HSE06": 3, "r²SCAN": 18}, "largest_force_ev_per_angstrom": 0.012, "relaxed_positions_of_atoms_that_moved_over_0.15_angstrom": {"Ag109": [6.07, 10.46, 10.1]}}, {"charge": "0", "unpaired_electrons": 1, "carriers": "on or beside the defect", "lowest_of_the_charges_tried_at_fermi_levels": "above 4.80 eV and below 6.52 eV", "formation_energy_in_r2scan_ev": 2.65, "bonds_of_the_added_Ag": "none", "atoms_with_most_spin": [{"atom": "Ag109", "spin": 0.76}], "unpaired_electrons_tried_in_either_method": [1], "starts": {"HSE06": 1, "r²SCAN": 25}, "largest_force_ev_per_angstrom": 0.001, "relaxed_positions_of_atoms_that_moved_over_0.15_angstrom": {"Ag109": [7.15, 6.73, 9.67]}}, {"charge": "−1", "unpaired_electrons": 0, "carriers": "on or beside the defect", "lowest_of_the_charges_tried_at_fermi_levels": "above 6.52 eV", "formation_energy_in_r2scan_ev": 8.07, "correction_included_in_hse06_ev": 0.19, "bonds_of_the_added_Ag": "Si at 2.49 Å", "other_minima": [{"uncorrected_energy_over_this_in_hse06_ev": 0.29, "unpaired_electrons": 0}], "unpaired_electrons_tried_in_either_method": [0], "starts": {"HSE06": 3, "r²SCAN": 14}, "largest_force_ev_per_angstrom": 0.018, "relaxed_positions_of_atoms_that_moved_over_0.15_angstrom": {"O2": [3.57, 7.77, 5.34], "O3": [6.12, 7.0, 5.23], "O4": [5.28, 6.78, 0.57], "O5": [3.89, 10.09, 2.02], "O6": [6.34, 2.29, 0.76], "O7": [4.97, 1.14, 2.64], "O9": [10.94, 4.89, 5.75], "O11": [3.91, 3.29, 3.45], "O13": [9.93, 9.94, 6.56], "O16": [8.69, 5.46, 6.98], "O21": [8.18, 3.83, -0.18], "O23": [8.27, 1.2, -0.59], "O24": [7.3, 6.66, 2.24], "O28": [10.96, 7.6, 5.83], "O29": [10.73, 0.09, 5.07], "O30": [2.41, 1.63, 2.31], "O31": [4.14, 5.72, 3.95], "O32": [10.58, 6.28, 10.15], "O34": [10.23, 0.32, 10.8], "O35": [3.95, 1.38, 0.22], "O38": [3.66, 5.67, 7.02], "O39": [8.78, 4.46, 2.37], "O40": [5.65, 11.42, 0.62], "O44": [6.31, 4.39, 3.15], "O45": [9.98, 8.0, 8.24], "O46": [5.79, 10.7, 5.9], "O47": [10.51, 4.83, 0.47], "O49": [5.9, 2.36, 9.75], "O50": [2.35, 9.99, 9.32], "O51": [0.7, 3.29, 7.57], "O52": [8.09, 5.67, 4.63], "O58": [9.89, 2.35, 1.1], "O59": [5.03, 7.88, 3.04], "O60": [1.31, 1.6, -0.01], "O64": [8.33, 7.89, 6.11], "O68": [-0.03, 11.09, 9.78], "Si73": [6.78, 2.26, 11.07], "Si81": [9.75, 8.33, 6.66], "Si82": [5.3, 1.11, 1.07], "Si83": [1.02, 9.96, 10.24], "Si85": [9.33, 3.88, 0.98], "Si88": [7.52, 6.43, 6.09], "Si93": [4.77, 7.13, 4.45], "Si95": [2.81, 6.97, 6.52], "Si96": [7.65, 5.33, 3.15], "Si102": [4.96, 4.34, 4.0], "Ag109": [6.33, 6.4, 8.27]}}], "notes_on_the_results": {"warnings": ["HSE06 often shares a hole between two O in silica, as at five of our six sites of Al there, where spin resonance finds it on one."]}}